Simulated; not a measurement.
{"formula": "Ge(TeO3)2", "space_group": "P2_1/c", "property": "point defect", "of": {"defect": "interstitial H"}, "method": {"name": "DD-RSH-CAM supercell at one k-point, with the atoms held where r²SCAN left them after a search in PBEsol, and corrected for its size", "program": "VASP 6.6.1, with our DFT code for the band gap and the permittivities, and pydefect 0.10.1 for the correction", "known_error": "This sort of defect wasn't checked systematically, but donors' levels deeper than 0.1 eV were 0.4 eV from measured ones on average, and anion vacancies' 0.2 eV."}, "notes": ["Charges from +1 to −1 were calculated, in a supercell of 72 atoms whose images lie 10.5 Å apart. There, at one mean-value k-point, away from Γ, VASP relaxed eleven defect structures with PBEsol, and then, with r²SCAN, the best at each charge that the defect held. A relaxation stops, often at its first step in the second functional, once it is predicted to gain under 4 meV more in the first or 8 meV in the second, and that gain is counted. One that runs out of steps may have up to 50 meV left. The size correction (after Kumagai and Oba) uses a static permittivity of 7.6 to 9.2 by axis.", "Only its likeliest places were calculated, so a lower one may have been missed. Only the nearest neighbours are listed, so longer bonds may be left out.", "In our tests on nine oxides of Zn, Cd or main-group metals, DD-RSH-CAM's gap was always wider than the measured one, by 0.7 eV on average. So this gap may be too wide, and levels may lie nearer one edge or both than is given.", "The remaining notes are on the crystal's structure and ground state.", "The gap in r²SCAN is typically 20 to 30% too narrow, by our tests."], "caution": "Some of these results are doubtful; see the notes after them.", "values": {"host_band_gap_eV": 6.82, "stable_charges": [1, 0, -1], "transition_levels": [{"charges": "+1/0", "above_valence_band_eV": 4.46, "below_conduction_band_eV": 2.36}, {"charges": "0/-1", "above_valence_band_eV": 5.24, "below_conduction_band_eV": 1.58}]}, "structure": {"cell": {"a": 5.249, "b": 7.129, "c": 8.955, "beta": 124.51}, "sites": [["Ge", "2a", 0, 0, 0], ["Te", "4e", 0.3, 0.1565, 0.7804], ["O", "4e", 0.1867, 0.0877, 0.2383], ["O", "4e", 0.2742, 0.7076, 0.588], ["O", "4e", 0.2882, 0.1477, 0.9887]], "relaxed_in": "r²SCAN", "starting_structure": "a measured one from the Crystallography Open Database"}, "ground_state": {"method": "r²SCAN", "program": "our DFT code", "energy_above_hull_meV_per_atom": 0, "magnetic_order": "none"}, "notes_on_the_results": {"notes": ["VASP then ran DD-RSH-CAM on three of the defect's structures and on the perfect cell, with the atoms held. Those are the states that were stable in r²SCAN or might become so, and the hybrid hasn't tested any other charge. The valence-band top is the perfect cell's highest level, moved by r²SCAN's step from its k-point to the true top, and the gap of 6.8 eV is DD-RSH-CAM's by our DFT code. These values leave out spin–orbit coupling, which narrows the ground state's gap by 0.09 eV. DD-RSH-CAM's share of exact exchange falls from 100% at short range to 27% at long range, which is the inverse of the crystal's electronic permittivity, and is half way between at 0.4 Å.", "As the Fermi level rises through the gap, the defect's charge goes from +1 to 0, then −1. (+1/0) lies 4.46 eV above the valence-band top and 2.36 eV below the conduction-band bottom. (0/−1) lies 5.24 eV above the valence-band top and 1.58 eV below the conduction-band bottom.", "Counting from the valence-band top, the study from r²SCAN's energies, in HSE06's gap of 5.4 eV, has (+1/0) at 3.61 eV; (0/−1) at 3.92 eV. That puts (+1/0) 1.77 eV and (0/−1) 1.45 eV below HSE06's conduction-band bottom.", "At a charge of +1, it has 1 O at 0.99 Å. At a charge of 0, with one unpaired electron and 77% of the atoms' spin on one Te, it has 1 O at 0.97 Å. At a charge of −1, it has 1 Te at 1.69 Å.", "At a charge of −1, DD-RSH-CAM leaves a force of 1.2 eV/Å, net of any in the perfect cell, on an atom, so that state might gain up to some tenths of an eV by relaxing."]}, "run_times": {"this_property": ["Our DFT code, r²SCAN DFPT permittivity and Born charges with their ground state (18 atoms, 36 k-points, further k-points of its own for the field's response): 12 s on 16 vCPUs (AMD EPYC).", "Our DFT code, RPA@r²SCAN dielectric matrix at one q-point with its ground state (18 atoms, 2 k-points, 1,152 empty bands, 150 eV screening cutoff): 29 s on 16 vCPUs (AMD EPYC).", "Our DFT code, DD-RSH-CAM single point (18 atoms, 24 k-points): 55 s on 16 vCPUs (AMD EPYC).", "Our DFT code, DD-RSH-CAM's screened stand-in single point with band energies (18 atoms, 24 k-points, bands at 4 k-points): 1.9 min on 16 vCPUs (AMD EPYC).", "Our DFT code, r²SCAN single point (18 atoms, 36 k-points): 9 s on 4 vCPUs (AMD EPYC).", "Our DFT code, HSE06 single point with band energies (18 atoms, 24 k-points, bands at 4 k-points): 73 s on 16 vCPUs (AMD EPYC).", "Our DFT code, r²SCAN single point with band energies (18 atoms, 64 k-points, bands at 4 k-points): 19 s on 4 vCPUs (AMD EPYC).", "Our DFT code, r²SCAN DFPT Γ-point phonons, permittivity and Born charges with their ground state (18 atoms, 36 k-points, further k-points of its own for the field's response): 38 s on 16 vCPUs (AMD EPYC).", "pydefect, finite-size charge corrections, 13 runs: 2 to 3 s each on 4 vCPUs, summing to 27 s.", "Its runs, timed or not, include those on the perfect crystal, and the semilocal search for the defect's structures."]}}